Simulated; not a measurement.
{"formula": "Sr2CoScPO3", "space_group": "P4/nmm", "property": "surface energy and work function", "of": {"face": "(0 0 1)", "termination": "O, with Sr at 0.30 Å beneath it as cut"}, "method": {"name": "r²SCAN on a slab", "program": "dft", "known_error": "In our r²SCAN tests on four faces of Fe and Ni, work functions were 0.25 to 1.0 eV too low, and Fe's mean surface energy matched measurement; other magnets' are untested."}, "notes": ["The slab was started in the crystal's magnetic order, and no other was tried at the face.", "The surface stress is rough: in our test on one face of a metal, it went from 0.8 to 1.9 N/m with the mesh and the thickness.", "The moments are sizes, for each element's outermost atoms, however deep those lie. Each is within a sphere whose radius is about 0.4 of its atom's shortest bond, so a change in that bond at the face changes the value by that alone.", "The cut breaks 12.5 Sr–O (2.42 Å) bonds per nm², for the two new faces together.", "The slab is bare and stoichiometric. A learned potential (PET-OMat) chose its cut, and r²SCAN relaxed it from the crystal's own positions, with its middle held. A reconstruction may have been missed, and no other thickness was tried.", "The remaining notes are on the crystal's structure and ground state.", "Without a U, r²SCAN can turn an insulating oxide or halide with moments into a metal.", "r²SCAN can give a metal moments that are too large, or that the real one lacks, and can choose the wrong order."], "caution": "The crystal's structure or ground state is in some doubt; see the notes after the results.", "values": {"surface_energy_J_per_m2": 0.89, "work_function_eV": 2.27, "tensile_surface_stress_averaged_over_directions_N_per_m": 1.6, "outer_atoms_move_out_from_slab_middle_A": {"O": -0.01}, "moment_within_spheres_of_topmost_atoms_μB": {"Co": 0.68}, "their_moment_within_spheres_in_the_crystal_μB": {"Co": 0.67}}, "structure": {"origin_choice": 2, "cell": {"a": 4, "c": 15.38}, "sites": [["Sr", "2c", 0.25, 0.25, 0.1771], ["Sr", "2c", 0.25, 0.25, 0.4117], ["Co", "2a", 0.75, 0.25, 0], ["Sc", "2c", 0.25, 0.25, 0.698], ["P", "2c", 0.25, 0.25, 0.9337], ["O", "2c", 0.25, 0.25, 0.5688], ["O", "4f", 0.75, 0.25, 0.279]], "relaxed_in": "r²SCAN", "starting_structure": "a calculated one from the Open Quantum Materials Database", "slab": {"atoms": 16, "thickness_A": 15.4, "surface_cell": {"a": 4.0, "b": 4.0, "gamma": 90.0}}}, "ground_state": {"method": "r²SCAN", "program": "dft", "energy_above_hull_meV_per_atom": 0, "magnetic_order": "ferromagnetic", "kind_of_order_is_decided_in_this_method": false}, "notes_on_the_results": {"notes": ["The remaining notes are on the crystal's structure and ground state.", "The magnetic order is undecided, since the lowest states are too close to rank with confidence."]}, "run_times": {"this_property": ["The learned potential PET-OMat, first guess at the structure, which DFT may not use (16 atoms): 7 s on 4 vCPUs (Intel Xeon).", "The learned potential PET-OMat, screening and relaxations of candidate slabs, 2 runs: 99 s (at most 157 atoms, 1 face) and 2.4 min (at most 96 atoms, 14 faces) on 16 vCPUs (Intel Xeon).", "r²SCAN relaxation in a fixed cell (16 atoms, 81 k-points, spin-polarised, cell with vacuum, 7 steps): 19 s on 16 vCPUs (AMD EPYC).", "r²SCAN single point, 2 runs (16 atoms, spin-polarised): 24 s (196 k-points, cell with vacuum) and 27 s (980 k-points) on 16 vCPUs (AMD EPYC).", "Together these used 83 vCPU-minutes."]}}